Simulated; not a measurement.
{"formula": "C2H6SeSCl2", "space_group": "P2_1", "property": "piezoelectric response", "method": {"name": "r²SCAN+rVV10, from the Berry phases and stresses of strained cells, the Born charges and the vibrations at Γ, at 0 K, with the response to a field in r²SCAN", "program": "dft", "known_error": "In our tests of r²SCAN on three crystals like wurtzite, d₃₃ was 2 to 20% from the measured one, and a soft crystal's coefficients, or those whose electrons' and atoms' parts largely cancel, can be much further off."}, "notes": ["The H nuclei's zero-point motion is left out, and can change the response greatly where a hydrogen bond is short or a group of atoms turns easily.", "The coefficients are the independent ones of one domain, in Voigt's notation, with x along a and y in the plane of a and b. e is for a held strain, and d for a free crystal. Both change sign in the inverted crystal.", "The remaining notes are on the crystal's structure and ground state.", "In a crystal of molecules, the gap in r²SCAN+rVV10 was typically 35 to 45% narrower than by G₀W₀ in our tests."], "caution": "Some of these results are doubtful; see the notes after them.", "values": {"largest_longitudinal_e_C_per_m2": null, "largest_longitudinal_d_pC_per_N": null, "largest_shear_d_pC_per_N": null, "size_of_hydrostatic_d_pC_per_N": null, "largest_longitudinal_g_mV_m_per_N": null, "largest_thickness_coupling_k2_percent": null, "largest_shear_thickness_coupling_k2_percent": null, "largest_clamped_film_e31f_C_per_m2": null, "largest_harvesting_figure_GPa": null, "e_C_per_m2": null, "d_pC_per_N": null}, "structure": {"cell": {"a": 6.348, "b": 6.729, "c": 7.856, "beta": 98.71}, "sites": [["C", "2a", 0.1358, 0, 0.3048], ["C", "2a", 0.1945, 0.7226, 0.8683], ["H", "2a", 0.0743, 0.8355, 0.8805], ["H", "2a", 0.1084, 0.8929, 0.2], ["H", "2a", 0.2039, 0.9293, 0.4251], ["H", "2a", 0.203, 0.6116, 0.9702], ["H", "2a", 0.2373, 0.1225, 0.2757], ["H", "2a", 0.3485, 0.7919, 0.8643], ["Se", "2a", 0.3326, 0.3467, 0.6511], ["S", "2a", 0.1122, 0.6097, 0.6631], ["Cl", "2a", 0.2687, 0.226, 0.9187], ["Cl", "2a", 0.3868, 0.4828, 0.3614]], "relaxed_in": "r²SCAN+rVV10", "starting_structure": "a measured one from the Crystallography Open Database"}, "ground_state": {"method": "r²SCAN+rVV10", "program": "dft", "energy_above_hull_meV_per_atom": 43, "magnetic_order": "none"}, "notes_on_the_results": {"notes": ["The numbers that follow are only as calculated, and are too unsure to count as results. A small error in the forces would change the coefficients e by more than a quarter, mostly through the vibration at 47 cm⁻¹. That vibration's kinetic energy is 52% Cl, 17% C and 16% Se.", "Piezoelectric stress coefficients, with x along a and y in the plane of a and b: e₁₄ = 0.02, e₁₆ = −0.01, e₂₁ = 0.00, e₂₂ = 0.10, e₂₃ = 0.11, e₂₅ = −0.05, e₃₄ = 0.07 and e₃₆ = −0.09 C/m². Strain coefficients, for a free crystal, as calculated but too unsure to count: d₁₄ = 8.9, d₁₆ = 0.7, d₂₁ = −2.8, d₂₂ = 4.0, d₂₃ = 5.2, d₂₅ = −2.3, d₃₄ = 28.2 and d₃₆ = −9.5 pC/N.", "Elastic constants, with the atoms free and no field: C₁₁ = 27.9, C₁₂ = 8.2, C₁₃ = 9.7, C₂₂ = 19.5, C₂₃ = 8.9, C₃₃ = 17.6, C₄₄ = 2.1, C₅₅ = 9.2, C₆₆ = 6.3, C₁₅ = 0.1, C₂₅ = 0.0, C₃₅ = −5.2 and C₄₆ = −1.1 GPa.", "The longitudinal e is largest in size along (x, y, z) = (−0.26, 0.71, 0.65), at +0.14 C/m². Of that, +0.02 comes from the electrons with the atoms held, and +0.12 from the atoms' shifts, to which the vibration at 47 cm⁻¹ (52% Cl, 17% C and 16% Se, by kinetic energy) gives +0.13.", "The coupling k² of a plate's longitudinal thickness vibration is too unsure to count as a result, since a strain or a vibration is so soft that a small error in its stiffness would change it by more than a quarter. A shear thickness vibration's k² is too unsure to count as a result, since a small error in the forces would change it by more than a quarter.", "In a film that its substrate holds in the plane, the transverse coefficient e₃₁,f, which is the charge on its faces for a stretch in the plane, is up to 0.14 C/m² in size, with the film's normal along (x, y, z) = (0.28, 0.28, 0.92). With that normal, e₃₁,f is −0.14 C/m² for a stretch along (x, y, z) = (0.55, 0.74, −0.39), against +0.07 for one across that. Of the −0.14, 0.00 comes from the electrons with the atoms held, and −0.14 from the atoms' shifts, to which the vibration at 47 cm⁻¹ (52% Cl, 17% C and 16% Se, by kinetic energy) gives −0.24. The harvesting figure e₃₁,f²/ε is up to 0.30 GPa, with the normal along (x, y, z) = (0.78, 0.49, 0.37), where e₃₁,f is 0.12 C/m² in size and the film's relative permittivity is 5.1.", "The strain coefficients d are too unsure to count one by one, since together they would change by more than a quarter with C₁₁, C₂₂, … C₆₆ each 1 GPa stiffer and the vibrations stiffer by their likely error. Most of that change comes from the vibrations, the lowest of which is at 43 cm⁻¹. So stiffened, the largest longitudinal d would be 4.3 pC/N, a plate's largest voltage coefficient g would be 77.4 mV m/N and the largest shear coefficient would be 12.4 pC/N. The hydrostatic coefficient, which is the polarisation that an equal pressure on all sides gives, is less sensitive, and is 6.3 pC/N in size. For a field along the polar axis, in whichever sense gives the larger result, the least of the three principal strain coefficients is −3.0 pC/N.", "Those oversensitive figures came out as follows: the longitudinal k² 1.7%, the shear k² 2.8%, the largest longitudinal d 13.7 pC/N, a plate's largest g 191.3 mV m/N and the largest shear coefficient 28.2 pC/N."]}, "run_times": {"this_property": ["r²SCAN+rVV10 finite-difference Γ-point phonons with their ground state (24 atoms, 36 k-points): 5.0 min on 16 vCPUs (Intel Xeon).", "r²SCAN DFPT permittivity and Born charges with their ground state (24 atoms, 36 k-points, further k-points of its own for the field's response): 24 s on 16 vCPUs (Intel Xeon).", "r²SCAN+rVV10 single point with Berry-phase polarisation, 9 runs (24 atoms, 4×4×4 k-mesh): 6 to 31 s each on 16 vCPUs, summing to 2.0 min.", "Together these used 2.0 vCPU-hours."]}}